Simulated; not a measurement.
{"series": "Ions by the loss of H from MH(PF3)2, in the gas", "what_changes": "the central atom, M", "about": "These values are gathered from the members' own records, and the series may have further members that aren't given here. A pair of members is compared in the methods that have both. The methods disagree on it if two put it in opposite orders, each by more than any stated margin, and it's otherwise too close to tell if one is within that margin. Signs are counted likewise. A percentage is null where the mean size is within the margin. Agreement between methods doesn't show that they're right.", "quantities": [{"quantity": "the threshold at 0 K of dissociative attachment, with the electron on what is lost, in eV", "methods_and_checks": ["A threshold is the least energy that an electron has to bring for the parts at rest, with no barrier or resonance calculated, and a negative one means that the step gives out energy. Single points in PySCF, in a triple-zeta basis with diffuse functions (quadruple zeta for CCSD(T)), on ωB97X-D3(BJ) structures, with a shared spin–orbit shift and, unless the value is vertical, zero-point energy. A member may never have been made. Each ion has the lowest form that any start reached. Other isomers weren't searched for, and may lie lower. Thresholds of attachment aren't checked against measurements."], "members": [{"member": "e⁻ + RuH(PF3)2 → Ru(PF3)2 + H⁻", "note": "The methods disagree on the spin of Ru(PF3)2: the singlet is lower in r²SCAN-D4 and B2GP-PLYP-D3(BJ), by up to 0.31 eV. The relaxed Ru(PF3)2 is taken as the triplet in every method.", "ωB97M-V": 2.02, "PBE0-D3(BJ)": 2.13, "r²SCAN-D4": 2.16, "B2GP-PLYP-D3(BJ)": 2.31}, {"member": "e⁻ + RhH(PF3)2 → Rh(PF3)2 + H⁻", "ωB97M-V": 2.02, "PBE0-D3(BJ)": 2.09, "r²SCAN-D4": 2.08, "B2GP-PLYP-D3(BJ)": 2.22}, {"member": "e⁻ + IrH(PF3)2 → Ir(PF3)2 + H⁻", "ωB97M-V": 2.49, "PBE0-D3(BJ)": 2.56, "r²SCAN-D4": 2.5, "B2GP-PLYP-D3(BJ)": 2.62}], "agreement": {"margin": 0.05, "all methods": {"on_each_member's_sign": {"agree": 3, "disagree": 0}, "on_each_pair's_order": {"agree": 2, "disagree": 0, "too_close_to_tell": 1}}, "PBE0-D3(BJ) against ωB97M-V": {"on_each_member's_sign": {"agree": 3, "disagree": 0}, "on_each_pair's_order": {"agree": 2, "disagree": 0, "too_close_to_tell": 1}, "mean_difference": 0.0833, "mean_absolute_difference_as_percent_of_the_mean_size": 3.8, "mean_absolute_difference_in_changes_between_members_as_percent_of_their_mean_size": 8.5}, "r²SCAN-D4 against ωB97M-V": {"on_each_member's_sign": {"agree": 3, "disagree": 0}, "on_each_pair's_order": {"agree": 2, "disagree": 0, "too_close_to_tell": 1}, "mean_difference": 0.07, "mean_absolute_difference_as_percent_of_the_mean_size": 3.2, "mean_absolute_difference_in_changes_between_members_as_percent_of_their_mean_size": 27.7}, "B2GP-PLYP-D3(BJ) against ωB97M-V": {"on_each_member's_sign": {"agree": 3, "disagree": 0}, "on_each_pair's_order": {"agree": 2, "disagree": 0, "too_close_to_tell": 1}, "mean_difference": 0.207, "mean_absolute_difference_as_percent_of_the_mean_size": 9.5, "mean_absolute_difference_in_changes_between_members_as_percent_of_their_mean_size": 34.0}}}, {"quantity": "the threshold at 0 K of dissociative ionisation, in eV", "methods_and_checks": ["A threshold is the least energy that an electron has to bring for the parts at rest, with no barrier or resonance calculated, and a negative one means that the step gives out energy. Single points in PySCF, in a triple-zeta basis with diffuse functions (quadruple zeta for CCSD(T)), on ωB97X-D3(BJ) structures, with a shared spin–orbit shift and, unless the value is vertical, zero-point energy. A member may never have been made. Each ion has the lowest form that any start reached. Other isomers weren't searched for, and may lie lower. The check that follows covers only the members that are marked as within it. On 16 measured thresholds of dissociative ionisation (of halomethanes, three hydrides and three carbonyls), ωB97M-V is off by a mean of 0.25 eV (2.1%), which passes the limit of 3% that was set beforehand, as do its trends."], "members": [{"member": "e⁻ + RuH(PF3)2 → Ru(PF3)2⁺ + H + 2 e⁻", "ωB97M-V": 9.91, "PBE0-D3(BJ)": 9.88, "r²SCAN-D4": 10.0, "B2GP-PLYP-D3(BJ)": 10.03}, {"member": "e⁻ + RhH(PF3)2 → Rh(PF3)2⁺ + H + 2 e⁻", "ωB97M-V": 10.29, "PBE0-D3(BJ)": 10.19, "r²SCAN-D4": 10.25, "B2GP-PLYP-D3(BJ)": 10.28}, {"member": "e⁻ + IrH(PF3)2 → Ir(PF3)2⁺ + H + 2 e⁻", "ωB97M-V": 10.76, "PBE0-D3(BJ)": 10.69, "r²SCAN-D4": 10.73, "B2GP-PLYP-D3(BJ)": 10.69}], "agreement": {"margin": 0.05, "all methods": {"on_each_member's_sign": {"agree": 3, "disagree": 0}, "on_each_pair's_order": {"agree": 3, "disagree": 0}}, "PBE0-D3(BJ) against ωB97M-V": {"on_each_member's_sign": {"agree": 3, "disagree": 0}, "on_each_pair's_order": {"agree": 3, "disagree": 0}, "mean_difference": -0.0667, "mean_absolute_difference_as_percent_of_the_mean_size": 0.6, "mean_absolute_difference_in_changes_between_members_as_percent_of_their_mean_size": 8.2}, "r²SCAN-D4 against ωB97M-V": {"on_each_member's_sign": {"agree": 3, "disagree": 0}, "on_each_pair's_order": {"agree": 3, "disagree": 0}, "mean_difference": 0.00667, "mean_absolute_difference_as_percent_of_the_mean_size": 0.5, "mean_absolute_difference_in_changes_between_members_as_percent_of_their_mean_size": 15.3}, "B2GP-PLYP-D3(BJ) against ωB97M-V": {"on_each_member's_sign": {"agree": 3, "disagree": 0}, "on_each_pair's_order": {"agree": 3, "disagree": 0}, "mean_difference": 0.0133, "mean_absolute_difference_as_percent_of_the_mean_size": 0.6, "mean_absolute_difference_in_changes_between_members_as_percent_of_their_mean_size": 22.4}}}, {"quantity": "the threshold at 0 K of dissociative attachment, with the electron on what remains, in eV", "methods_and_checks": ["A threshold is the least energy that an electron has to bring for the parts at rest, with no barrier or resonance calculated, and a negative one means that the step gives out energy. Single points in PySCF, in a triple-zeta basis with diffuse functions (quadruple zeta for CCSD(T)), on ωB97X-D3(BJ) structures, with a shared spin–orbit shift and, unless the value is vertical, zero-point energy. A member may never have been made. Each ion has the lowest form that any start reached. Other isomers weren't searched for, and may lie lower. Thresholds of attachment aren't checked against measurements."], "members": [{"member": "e⁻ + RuH(PF3)2 → Ru(PF3)2⁻ + H", "ωB97M-V": 0.88, "PBE0-D3(BJ)": 0.8, "r²SCAN-D4": 0.88, "B2GP-PLYP-D3(BJ)": 0.61}, {"member": "e⁻ + RhH(PF3)2 → Rh(PF3)2⁻ + H", "ωB97M-V": 0.37, "PBE0-D3(BJ)": 0.24, "r²SCAN-D4": 0.23, "B2GP-PLYP-D3(BJ)": -0.12}, {"member": "e⁻ + IrH(PF3)2 → Ir(PF3)2⁻ + H", "ωB97M-V": 0.58, "PBE0-D3(BJ)": 0.45, "r²SCAN-D4": 0.45, "B2GP-PLYP-D3(BJ)": 0.16}], "agreement": {"margin": 0.05, "all methods": {"on_each_member's_sign": {"agree": 2, "disagree": 1}, "on_each_pair's_order": {"agree": 3, "disagree": 0}}, "PBE0-D3(BJ) against ωB97M-V": {"on_each_member's_sign": {"agree": 3, "disagree": 0}, "on_each_pair's_order": {"agree": 3, "disagree": 0}, "mean_difference": -0.113, "mean_absolute_difference_as_percent_of_the_mean_size": 18.6, "mean_absolute_difference_in_changes_between_members_as_percent_of_their_mean_size": 9.8}, "r²SCAN-D4 against ωB97M-V": {"on_each_member's_sign": {"agree": 3, "disagree": 0}, "on_each_pair's_order": {"agree": 3, "disagree": 0}, "mean_difference": -0.09, "mean_absolute_difference_as_percent_of_the_mean_size": 14.8, "mean_absolute_difference_in_changes_between_members_as_percent_of_their_mean_size": 27.5}, "B2GP-PLYP-D3(BJ) against ωB97M-V": {"on_each_member's_sign": {"agree": 2, "disagree": 1}, "on_each_pair's_order": {"agree": 3, "disagree": 0}, "mean_difference": -0.393, "mean_absolute_difference_as_percent_of_the_mean_size": 64.5, "mean_absolute_difference_in_changes_between_members_as_percent_of_their_mean_size": 43.1}}}]}